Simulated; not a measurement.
{"formula": "K2SiF6", "space_group": "P6_3mc", "property": "spin–orbit splittings at the band edges", "method": {"name": "r²SCAN with spin–orbit coupling", "program": "dft", "known_error": "In our tests on 11 semiconductors with no atom heavier than tellurium, r²SCAN's split-off energies were typically 5% under the measured ones (in Carrier and Wei, arXiv:cond-mat/0403409), while its gaps are usually too narrow, and its spin splittings have had only one test against measurement (Sakano et al., arXiv:1205.3005)."}, "notes": ["The bands, and so the gap, were made self-consistent with spin–orbit coupling, with no atom moved.", "The remaining notes are on the crystal's structure and ground state.", "The gap of a halide in r²SCAN is typically 25 to 35% too narrow, by our tests."], "values": {"r²SCAN_gap_without_the_coupling_eV": 8.62, "r²SCAN_gap_with_the_coupling_eV": 8.61, "valence_top_at": "Γ", "conduction_bottom_at": "Γ", "valence_spin_splitting_meV": 0, "valence_spin_splitting_coefficient_α_eV_Å": "under 0.05", "conduction_spin_splitting_meV": 0, "conduction_spin_splitting_coefficient_α_eV_Å": "under 0.05"}, "measured": ["Measured on K2SiF6 (Fm-3m): optical gap 9.6 eV (powder, 7.3 K, exciton peak in synchrotron VUV luminescence excitation spectrum)."], "structure": {"cell": {"a": 5.596, "c": 9.142}, "sites": [["K", "2a", 0, 0, 0], ["K", "2b", "1/3", "2/3", 0.2214], ["Si", "2b", "1/3", "2/3", 0.8393], ["F", "6c", 0.1887, 0.8113, 0.7351], ["F", "6c", 0.4756, 0.5244, 0.9479]], "relaxed_in": "r²SCAN", "starting_structure": "a measured one from the Crystallography Open Database"}, "ground_state": {"method": "r²SCAN", "program": "dft", "energy_above_hull_meV_per_atom": 0, "magnetic_order": "none"}, "notes_on_the_results": {"notes": ["Without the coupling, neither edge is a threefold level that lies clear of the other bands, so no split-off energy is given.", "Spins at the valence edge: the band's two branches lie within 1 meV of each other. Near Γ they have no splitting that is linear in k, or one with a coefficient under 0.05 eV Å.", "Spins at the conduction edge: the band's two branches lie within 1 meV of each other. Near Γ they have no splitting that is linear in k, or one with a coefficient under 0.05 eV Å."]}, "run_times": {"this_property": ["r²SCAN+SOC single point with band energies (18 atoms, 48 k-points, with a search for the band edges over many further k-points): 33 s on 16 vCPUs (AMD EPYC)."]}}